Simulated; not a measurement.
{"formula": "Ti2SbTe2", "space_group": "R-3m", "property": "band gap", "method": {"name": "HSE06, without phonons or spin–orbit coupling", "program": "dft", "known_error": "In our tests HSE06 left no gap in two magnets that are measured to have one of about 1 eV or more."}, "notes": ["The calculation keeps the crystal's symmetry, so it could miss a gap that needs orbitals or charges to order, or atoms to pair."], "caution": "Some of these results are doubtful; see the notes after them.", "structure": {"cell": {"a": 3.843, "c": 29.618}, "sites": [["Ti", "6c", 0, 0, 0.3901], ["Sb", "3a", 0, 0, 0], ["Te", "6c", 0, 0, 0.2208]], "relaxed_in": "r²SCAN+rVV10", "starting_structure": "a calculated one from the Alexandria database"}, "values": {"band_gap_eV": 0.0, "sizes_of_the_largest_moments_within_atomic_spheres_μB": {"Ti": 0.53}}, "ground_state": {"method": "r²SCAN+rVV10", "program": "dft", "energy_above_hull_meV_per_atom": 75, "band_gap_eV": 0.0, "band_gap_with_spin_orbit_eV": 0.0, "magnetic_order": "antiferromagnetic"}, "notes_on_the_results": {"notes": ["HSE06's state is the lower of two that were found with the d or f orbitals filled differently, by 2 meV per atom.", "The remaining notes are on the crystal's structure and ground state.", "Only some starts reach its moments, and DFT often gives such a metal moments that the real one lacks, so this one's may not be real."]}, "run_times": {"this_property": ["HSE06 single point with band energies, 2 runs (10 atoms, 64 k-points, bands at 7 k-points, spin-polarised): 66 to 87 s each on 16 vCPUs (AMD EPYC).", "PBEsol+U single point, 6 runs (10 atoms, 16 k-points, spin-polarised): 4 to 13 s each on 4 vCPUs (Intel Xeon), summing to 56 s.", "PBEsol+U search for the lowest filling of the orbitals (10 atoms, 16 k-points, spin-polarised, light settings): 24 s on 4 vCPUs (Intel Xeon).", "Together these used 46 vCPU-minutes."]}}